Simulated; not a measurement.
{"formula": "TaNi4Zn3", "space_group": "P4/mmm", "property": "electric field gradients and quadrupole couplings", "method": {"name": "r²SCAN", "program": "our DFT code", "known_error": "In our tests on 74 crystals, 83 quadrupole couplings of various elements lay typically 10% from the measured ones, and within 25% four times in five, though small ones can be far off."}, "notes": ["The gradients are for atoms at rest. Vzz is the tensor's principal value of largest size. A coupling is the size of eQVzz/h, for the isotope's tabulated quadrupole moment Q (Stone, IAEA, INDC(NDS)-0833, 2021). A site's number counts its element's sites in the structure's order.", "Spin–orbit coupling is left out, which can move the gradients at and beside Ta. In our tests it moved some heavy elements' by next to nothing, and Bi's in Bi₂Se₃ by over half."], "caution": "Some of these results are doubtful; see the notes after them.", "structure": {"cell": {"a": 2.75, "c": 12.889}, "sites": [["Ta", "1a", 0, 0, 0], ["Ni", "2h", 0.5, 0.5, 0.142], ["Ni", "2h", 0.5, 0.5, 0.3813], ["Zn", "1b", 0, 0, 0.5], ["Zn", "2g", 0, 0, 0.2621]], "relaxed_in": "r²SCAN", "starting_structure": "a calculated one from the Alexandria database"}, "values": {"sites": {"Ta": {"Vzz_1e21_V_per_m2": -4.68, "asymmetry": 0.0, "isotope": "181Ta", "quadrupole_coupling_size_MHz": 358, "highest_NQR_line_MHz": 76.8}, "Ni1": {"Vzz_1e21_V_per_m2": -0.56, "asymmetry": 0.0, "isotope": "61Ni", "quadrupole_coupling_size_MHz": 2.17, "highest_NQR_line_MHz": 1.09}, "Ni2": {"Vzz_1e21_V_per_m2": 0.32, "asymmetry": 0.0, "isotope": "61Ni", "quadrupole_coupling_size_MHz": 1.24, "highest_NQR_line_MHz": 0.619}, "Zn1": {"Vzz_1e21_V_per_m2": -0.31, "asymmetry": 0.0, "Vzz_axis": "along c", "isotope": "67Zn", "quadrupole_coupling_size_MHz": 0.911, "highest_NQR_line_MHz": 0.273}, "Zn2": {"Vzz_1e21_V_per_m2": -0.4, "asymmetry": 0.0, "Vzz_axis": "along c", "isotope": "67Zn", "quadrupole_coupling_size_MHz": 1.17, "highest_NQR_line_MHz": 0.352}}}, "ground_state": {"method": "r²SCAN", "program": "our DFT code", "energy_above_hull_meV_per_atom": 38, "magnetic_order": "none"}, "notes_on_the_results": {"notes": ["At Zn1, a coarser mesh of k-points changes the gradient by 8%.", "The gradient at Ni1 and Ni2 is less sure than the known error says. In our repeats of gradients over 0.3 × 10²¹ V/m² that passed our other checks, our DFT code's and VASP's sizes differed by over a quarter at 17 of 48 sites of Ni and 12 of 44 of Ir, against 4% of all others.", "At Ta, Ni1 and Ni2, a coarser mesh of k-points may change the gradient by up to a quarter, or by 0.04 × 10²¹ V/m² where it is small."]}, "run_times": {"this_property": ["Our DFT code, r²SCAN single point with electric field gradients (8 atoms, 4,096 k-points): 22 s on 16 vCPUs (AMD EPYC).", "Our DFT code, r²SCAN single point with electric field gradients (8 atoms, 1,944 k-points): 38 s on 4 vCPUs (AMD EPYC).", "Together these used 8.4 vCPU-minutes."]}}